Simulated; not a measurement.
{"subject": "A step of wet etching: the Ge–H bond of GeH(SiH₃)(OH)–H, attacked in water by HF₂⁻, with 3 further water molecules", "context": "The cluster is a free molecule that stands for one site of SiGe, with no lattice to hold it. The etchant is met in buffered and dilute HF. Clusters and etchants are crossed systematically, so this needn't be a workable etch, and one step's rate isn't a film's etch rate.", "cluster_smiles": "[OH][GeH:1]([SiH3])[H:2]", "etchant_smiles": "[F-:3].F", "numbered_atoms": "1 is the centre, 2 leaves it, and 3 or an atom like it attacks. Protons on N, O, S and halogens are free to move, so the names are of the starting forms.", "total_charge": -1, "method": {"search": "A learned potential (OrbMol-v2), with a correction for the solvent that we fitted to DFT, searched at random for the complexes, intermediates and saddles, with protons passing directly or by way of the other molecules. It kept only paths on which the named etchant breaks the named bond, though a water may bind the centre too, and which leave the cluster's other bonds whole. So an attack by another of the molecules, on another bond or on a capping group may be faster. Most of that search ran on a quicker network that we taught to copy the potential, which then refined the lowest. All structures are closed shells, so no path by way of radicals, or of the solid's own electrons and holes, was searched.", "structures_and_vibrations": "B3LYP-D4 in PySCF, in a C-PCM continuum of water with SMD's radii (but at least 2 Å for metals), then converged the lowest candidates, followed each saddle downhill to both its ends by relaxations in short steps, and gave the vibrations, by differences of its forces. Its basis is def2-SVP on H to F, and def2-TZVP on heavier atoms without the main groups' f functions, with diffuse functions on N, chalcogens and halogens. Every structure, vibration and energy here is from DFT or beyond. ", "energies": "Final energies are single points by PySCF, in the def2-TZVPD basis with density fitting, in SMD's continuum of water at 25 °C, with SMD18's radii for Br and I and at least 2 Å for each metal. Elements past Kr have def2's scalar-relativistic core potentials, and there is no other relativity, no spin–orbit coupling and no counterpoise correction. The second continuum is C-PCM, with 1.2 times the van der Waals radii (1.32 Å for H, and at least 2.4 Å for metals) and no surface tensions. The values in a vacuum are on the same structures. There most ions with two or more negative charges don't bind their last electrons, which only the basis holds in. CCSD(T) is a composite estimate of its basis limit in a vacuum, with ωB97M-V's solvation energy added: Hartree–Fock in quadruple zeta, MP2's correlation extrapolated from triple and quadruple zeta (both by PySCF), and Psi4's DLPNO-CCSD(T) less its local MP2 in triple zeta, with its normal cut-offs, but for a tight one on pairs and looser ones on triples. The bases are jun-cc-pV(n+d)Z for H, B to F and Al to Cl, cc-pwCVnZ for the d block, and aug-cc-pwCVnZ less its highest diffuse shell for the heavier p block, with core potentials from Cu on. The d block's outer cores and the heavier p block's d shells are correlated, and other cores are frozen. On 14 small reactions of ours, the local approximation was 0.014 eV (0.6% of their mean size) from canonical CCSD(T) on average, and at most 0.04 eV (3%), and bound every complex a little too weakly.", "charges_and_bond_orders": "Charges, Wiberg's bond orders (both in intrinsic atomic orbitals) and frontier levels are ωB97M-V's in SMD. Atoms are numbered by their lines in that point's own structure, and angles are in degrees.", "free_energies": "A free energy adds to each method's energy the zero-point and thermal terms of a rigid rotor and harmonic oscillator, with Grimme's free-rotor entropy for soft modes, at 1 mol/L. Each state is the lowest arrangement that was found for it, with no symmetry number or entropy of conformers, so values are for one bond. Changes of conformer and of hydrogen bonds, the moves of protons away from an intermediate's centre or within the reactants' and products' complexes, and a metal's uptake of water are all taken to be fast.", "barriers_and_rates": "The barrier is the largest rise in free energy along the path, from the separate reactants, their complex, or any intermediate that is reached before that rise's top. B3LYP-D4, with estimated thermal terms, judges which minima off the path are so reached. But where such a minimum seemed deep enough to raise the barrier, and its way in lay within about 30 kJ/mol of that top, ωB97M-V at 25 °C settles it for all methods. Every method's barrier is along the path that is lowest by ωB97M-V, which needn't be its own lowest. Rates are Eyring's, with no tunnelling or recrossing. The continuum is that of pure water at 25 °C at every temperature, which is a rough stand-in for a hot or concentrated bath, and its own entropy is counted in the energy. Bringing molecules together costs a gas's entropy here, so a barrier from the separate reactants probably grows too fast with temperature, by roughly 15 kJ/mol in 100 K, and these rates give no reliable activation energy."}, "known_errors": "These calculations missed their check against measurements, in every method. On 31 measured rates of molecules in water, ωB97M-V's barriers are 13 kJ/mol (17%) off on average, which is over a hundredfold in rate. It orders 49 of 53 clearly different pairs of molecules' rates rightly, but its differences are about as far off as the measured ones are large. Against 19 etch rates of Si, Ge and their compounds, each taken as one site's barrier, it's 27 kJ/mol (30%) off, and orders only 16 of 21 clear pairs rightly, so it doesn't predict selectivities. Its 22 activation energies are 30 kJ/mol (51%) too low on average. No molecule tested an oxidation, fluoride's attack on Si, or any bond of Si or Ge but Si–O, and nothing tested HfO₂, ZrO₂, a low-k film or any III–V compound but AlN. For bonds of Ge, ωB97M-V rightly makes SiGe slower than Si in TMAH, but with a barrier 40 kJ/mol (46%) too high. That of Ge in H₂O₂ is 57 (83%) too high, which wrongly makes it slower than Si there, though it really etches far faster. In our own tests, three new searches in place of the one, with an earlier and less thorough way of following them up, moved 102 barriers by 4 kJ/mol (6%) on average, 13 of them by over 10, and by at most 26. Converging and vibrating the structures again in a triple-zeta basis on every atom moved 21 smaller cases' barriers by 1.2 kJ/mol (1.4%) on average, and by at most 4. The forces leave out the grid's response. Adding it, on a finer grid, moved 34 structures' free energies by 0.3 kJ/mol on average (0.4% of a typical barrier), and by at most 3.", "separate_reactants": {"about": "The zero of every level is the cluster alone at 1 mol/L, and the etchant together with its waters at 1 mol/L, each in the continuum. The etchant's waters are arranged as in a further search, for forms with fewer hydrogen bonds, whose softer vibrations lower the free energy. ", "cluster": {"centre": "Ge2", "centre's_charge": 0.67, "centre's_neighbours": [{"atoms": "Ge2–H5", "group": "H, which leaves", "length_ang": 1.544, "bond_order": 0.93, "charge": -0.11}, {"atoms": "Ge2–O1", "group": "OH", "length_ang": 1.836, "bond_order": 0.74, "charge": -0.9, "hydrogen_bonds_accepted": 0, "angle_from_the_leaving_atom": 107}, {"atoms": "Ge2–Si3", "group": "SiH₃", "length_ang": 2.39, "bond_order": 0.98, "charge": 0.43, "angle_from_the_leaving_atom": 114}, {"atoms": "Ge2–H6", "group": "H", "length_ang": 1.544, "bond_order": 0.93, "charge": -0.11, "angle_from_the_leaving_atom": 109}], "highest_filled_eV": -10.157, "lowest_empty_eV": 1.017}, "etchant_with_its_waters": {"molecules": "HF₂⁻ + 3 H₂O", "highest_filled_eV": -11.33, "imaginary_modes_counted_as_real_per_cm": ["52i"]}}, "mechanism": "associative: the centre takes a new group, and the bond breaks afterwards", "lowest_path_found": [{"point": "the reactants' complex", "molecules": "GeSiH₆O + HF₂⁻ + 3 H₂O", "free_energy_at_25_C_kJ_per_mol": {"ωB97M-V": 31.2, "PBE0-D3(BJ)": 26.5, "r²SCAN-D4": 21.7, "LC-ωPBE-D3(BJ)": 34.2, "CCSD(T)": 35.0, "ωB97M-V in C-PCM": 27.7}, "energy_without_thermal_terms_by_ωB97M-V_kJ_per_mol": -36.2, "centre": "Ge2", "centre's_charge": 0.66, "centre's_neighbours": [{"atoms": "Ge2–H4", "group": "H, which leaves", "length_ang": 1.543, "bond_order": 0.94, "charge": -0.1}, {"atoms": "Ge2–O1", "group": "OH", "length_ang": 1.833, "bond_order": 0.72, "charge": -0.83, "hydrogen_bonds_accepted": 2, "angle_from_the_leaving_atom": 107}, {"atoms": "Ge2–Si3", "group": "SiH₃", "length_ang": 2.395, "bond_order": 0.97, "charge": 0.41, "angle_from_the_leaving_atom": 114}, {"atoms": "Ge2–H11", "group": "H", "length_ang": 1.538, "bond_order": 0.95, "charge": -0.09, "angle_from_the_leaving_atom": 110}]}, {"point": "saddle 1", "what": "Between the two ends of its descents, Ge2–F6 forms, H15 moves from F6 to O9 and H20 moves from O9 to F5.", "unstable_mode_per_cm": "332i", "that_mode_mostly_changes": ["F5–H20", "O9–H20", "F6–H15", "O9–H15"], "free_energy_at_25_C_kJ_per_mol": {"ωB97M-V": 56.5, "PBE0-D3(BJ)": 55.1, "r²SCAN-D4": 45.1, "LC-ωPBE-D3(BJ)": 57.4, "CCSD(T)": 69.8, "ωB97M-V in C-PCM": 51.1}, "energy_without_thermal_terms_by_ωB97M-V_kJ_per_mol": -2.6, "centre": "Ge2", "centre's_charge": 0.64, "centre's_neighbours": [{"atoms": "Ge2–H4", "group": "H, which leaves", "length_ang": 1.535, "bond_order": 0.93, "charge": -0.11}, {"atoms": "Ge2–O1", "group": "OH", "length_ang": 1.878, "bond_order": 0.65, "charge": -0.88, "hydrogen_bonds_accepted": 1, "angle_from_the_leaving_atom": 102}, {"atoms": "Ge2–Si3", "group": "SiH₃", "length_ang": 2.381, "bond_order": 0.98, "charge": 0.44, "angle_from_the_leaving_atom": 120}, {"atoms": "Ge2–F6", "group": "F", "length_ang": 2.64, "bond_order": 0.1, "charge": -0.69, "hydrogen_bonds_accepted": 1, "angle_from_the_leaving_atom": 75}, {"atoms": "Ge2–H11", "group": "H", "length_ang": 1.543, "bond_order": 0.94, "charge": -0.1, "angle_from_the_leaving_atom": 111}], "other_changing_bonds": [{"atoms": "F5–H20", "length_ang": 1.186, "bond_order": 0.37}, {"atoms": "F6–H15", "length_ang": 1.256, "bond_order": 0.31}, {"atoms": "O9–H15", "length_ang": 1.115, "bond_order": 0.53}, {"atoms": "O9–H20", "length_ang": 1.168, "bond_order": 0.47}]}, {"point": "intermediate 1", "what": "an adduct", "molecules": "GeSiH₆OF⁻ + HF + 3 H₂O", "free_energy_at_25_C_kJ_per_mol": {"ωB97M-V": 43.1, "PBE0-D3(BJ)": 43.2, "r²SCAN-D4": 36.7, "LC-ωPBE-D3(BJ)": 47.3, "CCSD(T)": 55.2, "ωB97M-V in C-PCM": 38.3}, "energy_without_thermal_terms_by_ωB97M-V_kJ_per_mol": -23.3, "centre": "Ge2", "centre's_charge": 0.66, "centre's_neighbours": [{"atoms": "Ge2–H4", "group": "H, which leaves", "length_ang": 1.534, "bond_order": 0.94, "charge": -0.1}, {"atoms": "Ge2–O1", "group": "OH", "length_ang": 1.989, "bond_order": 0.49, "charge": -0.82, "hydrogen_bonds_accepted": 1, "angle_from_the_leaving_atom": 95}, {"atoms": "Ge2–Si3", "group": "SiH₃", "length_ang": 2.387, "bond_order": 0.97, "charge": 0.41, "angle_from_the_leaving_atom": 120}, {"atoms": "Ge2–F5", "group": "F", "length_ang": 2.173, "bond_order": 0.25, "charge": -0.65, "hydrogen_bonds_accepted": 2, "angle_from_the_leaving_atom": 85}, {"atoms": "Ge2–H11", "group": "H", "length_ang": 1.533, "bond_order": 0.94, "charge": -0.1, "angle_from_the_leaving_atom": 117}]}, {"point": "saddle 2", "what": "Between the two ends of its descents, Ge2–H4 breaks and H15 moves from F6 to H4.", "unstable_mode_per_cm": "534i", "that_mode_mostly_changes": ["F6–H15", "H4–H15", "Ge2–H4"], "free_energy_at_25_C_kJ_per_mol": {"ωB97M-V": 125.1, "PBE0-D3(BJ)": 120.4, "r²SCAN-D4": 103.9, "LC-ωPBE-D3(BJ)": 134.2, "CCSD(T)": 145.4, "ωB97M-V in C-PCM": 122.8}, "energy_without_thermal_terms_by_ωB97M-V_kJ_per_mol": 54.5, "centre": "Ge2", "centre's_charge": 0.93, "centre's_neighbours": [{"atoms": "Ge2–H4", "group": "H₂, which leaves", "length_ang": 1.949, "bond_order": 0.32, "charge": -0.26}, {"atoms": "Ge2–O1", "group": "OH", "length_ang": 1.834, "bond_order": 0.7, "charge": -0.84, "hydrogen_bonds_accepted": 1, "angle_from_the_leaving_atom": 87}, {"atoms": "Ge2–Si3", "group": "SiH₃", "length_ang": 2.393, "bond_order": 0.94, "charge": 0.42, "angle_from_the_leaving_atom": 88}, {"atoms": "Ge2–F5", "group": "F", "length_ang": 1.909, "bond_order": 0.43, "charge": -0.64, "hydrogen_bonds_accepted": 1, "angle_from_the_leaving_atom": 175}, {"atoms": "Ge2–H11", "group": "H", "length_ang": 1.537, "bond_order": 0.9, "charge": -0.1, "angle_from_the_leaving_atom": 86}], "other_changing_bonds": [{"atoms": "H4–H15", "length_ang": 0.986, "bond_order": 0.46}, {"atoms": "F6–H15", "length_ang": 1.185, "bond_order": 0.36}]}, {"point": "the products' complex", "molecules": "GeSiH₅OF₂⁻ + H₂ + 3 H₂O", "free_energy_at_25_C_kJ_per_mol": {"ωB97M-V": -1.1, "PBE0-D3(BJ)": 13.8, "r²SCAN-D4": -6.6, "LC-ωPBE-D3(BJ)": 12.2, "CCSD(T)": 14.9, "ωB97M-V in C-PCM": -7.7}, "energy_without_thermal_terms_by_ωB97M-V_kJ_per_mol": -53.8, "centre": "Ge2", "centre's_charge": 1.07, "centre's_neighbours": [{"atoms": "Ge2–H4", "group": "H₂, which leaves", "length_ang": 3.741, "bond_order": 0, "charge": 0.0}, {"atoms": "Ge2–O1", "group": "OH", "length_ang": 1.83, "bond_order": 0.71, "charge": -0.86, "hydrogen_bonds_accepted": 1}, {"atoms": "Ge2–Si3", "group": "SiH₃", "length_ang": 2.388, "bond_order": 0.94, "charge": 0.39}, {"atoms": "Ge2–F5", "group": "F", "length_ang": 1.951, "bond_order": 0.4, "charge": -0.65, "hydrogen_bonds_accepted": 1}, {"atoms": "Ge2–F6", "group": "F", "length_ang": 2.002, "bond_order": 0.36, "charge": -0.67, "hydrogen_bonds_accepted": 1}, {"atoms": "Ge2–H11", "group": "H", "length_ang": 1.535, "bond_order": 0.9, "charge": -0.12}]}], "barrier": {"at_25_C_kJ_per_mol": {"ωB97M-V": 125.1, "PBE0-D3(BJ)": 120.4, "r²SCAN-D4": 103.9, "LC-ωPBE-D3(BJ)": 134.2, "CCSD(T)": 145.4, "ωB97M-V in C-PCM": 122.8}, "range_over_the_methods_kJ_per_mol": 41.5, "that_range_as_percent_of_ωB97M-V's_barrier": 33, "by_ωB97M-V_it_runs": "from the separate reactants to saddle 2", "its_parts_by_ωB97M-V_kJ_per_mol": {"energy_in_a_vacuum": 11.1, "the_continuum": 43.4, "zero_point_energy": 8.2, "thermal_enthalpy": -6.1, "minus_T_times_entropy": 68.4}, "the_same_rise_by_the_structures'_B3LYP-D4_kJ_per_mol": 129.2}, "rates": [{"celsius": 25, "barrier_by_ωB97M-V_kJ_per_mol": 125.1, "log10_of_the_rate_per_second_with_1_mol_per_L_of_etchant": {"ωB97M-V": -9.1, "PBE0-D3(BJ)": -8.3, "r²SCAN-D4": -5.4, "LC-ωPBE-D3(BJ)": -10.7, "CCSD(T)": -12.7, "ωB97M-V in C-PCM": -8.7}, "log10_of_the_dilute_rate_constant_from_the_separate_reactants_by_ωB97M-V_L_per_mol_s": -9.1}, {"celsius": 80, "barrier_by_ωB97M-V_kJ_per_mol": 137.0, "log10_of_the_rate_per_second_with_1_mol_per_L_of_etchant": {"ωB97M-V": -7.4, "PBE0-D3(BJ)": -6.7, "r²SCAN-D4": -4.3, "LC-ωPBE-D3(BJ)": -8.7, "CCSD(T)": -10.4, "ωB97M-V in C-PCM": -7.0}}], "net_reaction": {"about": "That bond's reaction with the neutral reagent, between separate molecules in the continuum with no explicit water, each at 1 mol/L but for water, which is pure. Against eight measured equilibria, ωB97M-V's net reactions are 28 kJ/mol (109%) too favourable for the four in which HF replaces a borate's OH, and 6 (47%) off on average for the rest. Against the NBS tables (Wagman et al., J. Phys. Chem. Ref. Data 11, Suppl. 2, 1982), ωB97M-V in SMD hydrates a lone HF 14 kJ/mol (43%) too weakly, and a water 4 kJ/mol (16%) too strongly, which by itself makes the side with HF too high.", "smiles": "F + [OH][GeH2][SiH3] >> [H][H] + [OH][GeH]([F])[SiH3]", "free_energy_at_25_C_kJ_per_mol": {"ωB97M-V": -51.6, "PBE0-D3(BJ)": -43.9, "r²SCAN-D4": -58.6, "LC-ωPBE-D3(BJ)": -46.9, "CCSD(T)": -44.7, "ωB97M-V in C-PCM": -53.5}, "energy_without_thermal_terms_by_ωB97M-V_kJ_per_mol": -46.9}, "other_saddles_or_held_points": {"about": "These are the structures' own B3LYP-D4 energies, with no thermal terms, above the reactants' complex. None is on the paths above.", "list": [{"between": ["the reactants' complex", "the products' complex"], "is_a_saddle": true, "energy_kJ_per_mol": 101.5, "changing_bonds_ang": ["Ge–H 1.94", "Ge–F 1.95", "H–H 1.01", "F–H 1.15"]}]}, "starts_in_the_search": 9695, "series": ["Ge(SiH₃)–H, with H or OH on the centre, in which what changes is the number of OH groups on the centre", "GeH(SiH₃)(OH)–H with each etchant"], "structures_ang": {"the separate cluster": ["O 0.934 -1.454 -1.025", "Ge 0.444 0.295 -0.756", "Si -0.856 0.219 1.249", "H 1.469 -1.551 -1.828", "H -0.347 0.748 -2.002", "H 1.740 1.126 -0.638", "H -2.026 -0.675 1.054", "H -1.332 1.587 1.578", "H -0.026 -0.295 2.367"], "the reactants' complex": ["O -0.766 -0.021 0.463", "Ge -1.197 -1.465 1.506", "Si 0.667 -2.969 1.471", "H -2.494 -2.073 0.930", "F 0.846 1.768 -2.892", "F 1.104 3.079 -1.034", "O -1.320 2.696 0.239", "O -0.359 -0.522 -2.182", "O 1.772 1.113 0.792", "H -0.658 -0.259 -0.495", "H -1.465 -0.828 2.880", "H 0.955 -3.367 0.070", "H 1.862 -2.294 2.040", "H 0.364 -4.184 2.271", "H 0.977 2.413 -2.003", "H -1.226 1.730 0.394", "H -0.482 2.931 -0.212", "H -1.191 -0.581 -2.676", "H 0.064 0.315 -2.492", "H 0.902 0.655 0.756", "H 1.649 1.862 0.174"], "saddle 1": ["O 2.202 0.425 -0.746", "Ge 1.468 -0.770 0.502", "Si 0.835 0.717 2.250", "H 0.398 -1.482 -0.335", "F -2.106 0.135 -0.297", "F -0.004 -2.111 2.236", "O -0.636 1.707 -4.128", "O -0.219 1.683 -1.423", "O -2.126 -1.568 1.326", "H 2.540 -0.044 -1.524", "H 2.617 -1.734 0.861", "H -0.636 0.841 2.373", "H 1.403 0.248 3.539", "H 1.390 2.071 1.973", "H -1.127 -1.835 1.746", "H -0.716 0.782 -4.403", "H -0.489 1.666 -3.149", "H 0.663 1.282 -1.247", "H -0.871 1.084 -0.986", "H -2.091 -0.729 0.515", "H -2.495 -2.366 0.918"], "intermediate 1": ["O -1.369 -0.754 3.116", "Ge -0.807 0.259 1.499", "Si -0.283 -1.568 0.056", "H -2.141 1.002 1.348", "F -0.140 1.469 -0.178", "F 0.284 -2.102 4.159", "O -1.101 1.305 -2.617", "O 2.406 1.287 -0.802", "O 1.575 1.019 -3.496", "H -2.159 -1.292 2.954", "H 0.303 0.968 2.283", "H 1.168 -1.556 -0.261", "H -0.618 -2.871 0.691", "H -1.047 -1.450 -1.213", "H -0.461 -1.510 3.686", "H -1.565 0.456 -2.673", "H -0.797 1.362 -1.673", "H 1.459 1.360 -0.513", "H 2.700 0.430 -0.456", "H 1.980 1.088 -2.603", "H 0.614 1.097 -3.306"], "saddle 2": ["O 1.025 -0.652 1.563", "Ge 1.790 -0.384 -0.083", "Si 0.525 0.503 -1.909", "H 1.108 -2.145 -0.564", "F 2.421 1.301 0.554", "F -1.015 -2.595 -0.523", "O 0.228 2.976 0.819", "O -1.277 0.847 1.848", "O -2.822 -0.737 0.133", "H 0.702 -1.563 1.639", "H 3.184 -1.018 -0.209", "H 1.053 1.829 -2.314", "H 0.649 -0.448 -3.042", "H -0.899 0.627 -1.521", "H 0.141 -2.335 -0.536", "H -0.401 2.296 1.151", "H 1.070 2.483 0.741", "H -1.880 0.362 1.239", "H -0.451 0.309 1.822", "H -2.996 -0.240 -0.681", "H -2.155 -1.417 -0.129"], "the products' complex": ["O -0.859 0.633 -1.466", "Ge -0.382 1.026 0.256", "Si 0.261 -0.819 1.629", "H 1.839 1.837 3.156", "F 1.419 1.378 -0.410", "F -2.261 0.695 0.860", "O -3.686 -0.057 -1.220", "O 0.571 -1.595 -2.345", "O 2.990 -0.591 -1.252", "H -1.804 0.385 -1.524", "H -0.542 2.506 0.633", "H -0.388 -2.041 1.088", "H -0.220 -0.599 3.016", "H 1.732 -1.022 1.653", "H 1.232 2.234 2.924", "H -3.796 -1.020 -1.222", "H -3.312 0.157 -0.332", "H 0.025 -0.824 -2.067", "H 1.464 -1.368 -2.008", "H 2.458 0.166 -0.905", "H 3.260 -1.084 -0.463"]}, "run_times": ["search by a learned potential (OrbMol-v2) plus a model of solvation, 2 runs (12 to 21 atoms): 333 to 1,051 s each on 16 vCPUs (AMD EPYC, Intel Xeon).", "convergence of saddles, with the descents to their ends, by B3LYP-D4 in C-PCM water, in PySCF, 3 runs (21 atoms): 474 to 564 s each on 8 vCPUs (AMD EPYC, Intel Xeon).", "relaxation of the lowest candidates by B3LYP-D4 in C-PCM water, in PySCF, 3 runs (21 atoms): 239 to 353 s each on 8 vCPUs (AMD EPYC, Intel Xeon).", "vibrations by B3LYP-D4 in C-PCM water, in PySCF, 5 runs (21 atoms): 445 to 522 s each on 16 vCPUs (AMD EPYC, Intel Xeon).", "def2-TZVPD single points in PySCF, in four functionals in SMD water, and in ωB97M-V also in C-PCM and a vacuum, 11 runs (2 to 21 atoms): 5 to 610 s each on 4 vCPUs (AMD EPYC, Intel Xeon).", "search by a learned potential (OrbMol-v2) plus a model of solvation, 4 runs (2 to 9 atoms): 11 to 30 s each on 4 vCPUs (AMD EPYC).", "relaxation of the lowest candidates by B3LYP-D4 in C-PCM water, in PySCF, 5 runs (2 to 12 atoms): 12 to 105 s each on 4 vCPUs (AMD EPYC).", "vibrations by B3LYP-D4 in C-PCM water, in PySCF, 5 runs (2 to 12 atoms): 4 to 189 s each on 4 vCPUs (AMD EPYC, Intel Xeon)."]}